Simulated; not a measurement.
{"formula": "ScAuSn", "space_group": "F-43m", "property": "point defect", "of": {"defect": "interstitial Au"}, "method": {"name": "HSE06 supercell at one k-point, with the atoms held where r²SCAN left them after a search in PBEsol, and corrected for its size", "program": "VASP 6.6.1, with our DFT code for the band gap and the permittivities, our DFT code for the step to the valence-band top, and pydefect 0.10.1 for the correction", "known_error": "This sort of defect wasn't checked systematically, but donors' levels deeper than 0.1 eV were 0.3 eV from measured ones on average, and anion vacancies' 0.5 eV. Any check of this hybrid's levels against measurement, here or in the notes, used r²SCAN's step from the supercell's highest filled level to the valence-band top. None was repeated with the hybrid's own step, which is used here. That step is calculated in our DFT code, and is taken to be the same in VASP."}, "notes": ["Charges from +3 to −1 were calculated, in a supercell of 48 atoms whose images lie 11.2 Å apart. There, at one mean-value k-point, away from Γ, VASP relaxed six defect structures with PBEsol, and then, with r²SCAN, the best at each charge that the defect held. A relaxation stops, often at its first step in the second functional, once it is predicted to gain under 4 meV more in the first or 8 meV in the second, and that gain is counted. One that runs out of steps may have up to 50 meV left. The size correction (after Kumagai and Oba) uses a static permittivity of 19.9.", "Where Au has a partly filled d or f shell, its levels are less sure, since its structures and spins come from semilocal functionals, and a hybrid too can misplace such a shell.", "Each charge's spin was chosen at a k-point that splits degenerate levels, and in PBEsol unless another came close there, so a higher one may be the true one. Only its likeliest places were calculated, so a lower one may have been missed. Only the nearest neighbours are listed, so longer bonds may be left out.", "The remaining notes are on the crystal's structure and ground state.", "In an intermetallic compound, boride, carbide or silicide of a transition metal, the gap in r²SCAN can be too wide as well as too narrow.", "With spin–orbit coupling a gap in r²SCAN is usually too narrow, so it needn't be nearer the real one than the gap without."], "structure": {"cell": {"a": 6.464}, "sites": [["Sc", "4a", 0, 0, 0], ["Au", "4c", 0.25, 0.25, 0.25], ["Sn", "4b", 0.5, 0.5, 0.5]], "relaxed_in": "r²SCAN", "starting_structure": "a measured one from the Crystallography Open Database"}, "values": {"host_band_gap_eV": 0.31, "stable_charges": [0, -1], "transition_levels": [{"charges": "0/-1", "above_valence_band_eV": 0.06, "below_conduction_band_eV": 0.24}]}, "ground_state": {"method": "r²SCAN", "program": "our DFT code", "energy_above_hull_meV_per_atom": 0, "magnetic_order": "none"}, "notes_on_the_results": {"notes": ["VASP then ran HSE06 on three of the defect's structures and on the perfect cell, with the atoms held. Those are the states that were stable in r²SCAN or might become so, with any other spin that lay lowest in PBEsol but that neither of the two could hold, and the hybrid hasn't tested any other charge. The valence-band top is the perfect cell's highest level, moved by HSE06's own step from its k-point to the true top, and the gap of 0.3 eV is HSE06's by our DFT code. These values leave out spin–orbit coupling, which narrows the ground state's gap by 0.14 eV. The step from the perfect cell's highest filled level to the valence-band top is 0.42 eV, by two HSE06 runs in our DFT code on r²SCAN's structures: the perfect supercell at its one k-point, and the crystal's own cell on a k-mesh. Having only one k-point shifts that level, usually downwards through the exact exchange, and counting the step from it cancels that error.", "As the Fermi level rises through the gap, the defect's charge goes from 0 to −1. (0/−1) lies 0.06 eV above the valence-band top and 0.24 eV below the conduction-band bottom. No positive state was found to be stable in the gap (though the crossing (+1/0) lies only 0.06 eV inside the valence band).", "Counting from the valence-band top, the study from r²SCAN's energies, in the same gap, has (0/−1) at 0.06 eV.", "At a charge of 0, with one unpaired electron, it has 4 Sc at 2.86 Å, 4 Sn at 2.86 Å and 6 Au at 3.26 to 3.28 Å. At a charge of −1, it has 4 Sc at 2.83 Å, 4 Sn at 2.86 Å and 6 Au at 3.27 to 3.30 Å."]}, "run_times": {"this_property": ["Our DFT code, r²SCAN single point (3 atoms, 5×5×5 k-mesh): 7 s on 4 vCPUs (AMD EPYC).", "Our DFT code, HSE06 single point with band energies (3 atoms, 6×6×6 k-mesh, bands at 1 k-point): 11 s on 16 vCPUs (AMD EPYC).", "Our DFT code, r²SCAN single point with band energies (3 atoms, 7×7×7 k-mesh, bands at 4 k-points): 8 s on 4 vCPUs (AMD EPYC).", "Our DFT code, r²SCAN DFPT Γ-point phonons, permittivity and Born charges with their ground state (3 atoms, 7×7×7 k-mesh, further k-points of its own for the field's response): 19 s on 4 vCPUs (AMD EPYC).", "pydefect, finite-size charge corrections, 9 runs: 2 to 3 s each on 4 vCPUs (AMD EPYC), summing to 19 s.", "Our DFT code, HSE06 single point of the perfect supercell for the step to the valence-band top (48 atoms, 1 k-point): 29 s on 16 vCPUs (Intel Xeon).", "Our DFT code, HSE06 single point with band edges for the step to the valence-band top (3 atoms, 392 k-points): 18 s on 16 vCPUs (Intel Xeon).", "Its runs, timed or not, include those on the perfect crystal, and the semilocal search for the defect's structures."]}}